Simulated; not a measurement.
{"formula": "SrY4Se5", "space_group": "C2/m", "property": "relaxed structure and formation energy", "method": {"name": "r²SCAN+rVV10", "program": "dft"}, "notes": ["A learned potential took the relaxation's first steps, and DFT finished it. No distortion of lower symmetry was looked for, except any that an order of spins or orbitals brings, so the crystal may be unstable against one.", "The hull is built from a list of measured and predicted phases of these elements, in the same method. Most of those were relaxed by a learned potential and then loosely by DFT, which in a few left the potential's cell as it was.", "In our tests the cohesive energies of 22 transition metals missed by 0.4 eV per atom on average, and a compound carries its elements' errors in proportion.", "The states at the Fermi level are averaged over about 0.1 eV.", "A label such as Y1 counts that element's sites, in the structure's order.", "The formation energy is relative to fcc Sr (ferromagnetic in r²SCAN+rVV10, unlike the real metal; the moments lower that metal by about 8 meV per Sr atom), hcp Y (ferromagnetic in r²SCAN+rVV10, unlike the real metal; the moments lower that metal by about 40 meV per Y atom) and trigonal Se.", "Our list of phases has no other structure of this formula, so none was compared."], "values": {"formation_energy_eV_per_atom": -2.093, "energy_above_hull_meV_per_atom": 18, "cohesive_energy_eV_per_atom": 5.38, "band_gap_eV": 0.0, "states_at_fermi_level_per_eV_per_atom": 0.4, "unenhanced_sommerfeld_coefficient_mJ_per_K2_per_mol_of_atoms": 0.94, "density_g_per_cm3": 5.63, "volume_Å3_per_atom": 24.7, "magnetic_order": "none", "dimensions_of_bonding": 3, "is_polar": false, "nearest_neighbours_Å": {"Y–Se": 2.8, "Sr–Se": 2.98}, "neighbours": {"Sr": "6 Se (2 at 2.98 and 4 at 3.01 Å) [SrSe₆ octahedron, angles 86 to 94°]", "Y1": "6 Se at 2.80 to 2.99 Å [YSe₆ octahedron, angles 84 to 92°]", "Y2": "6 Se at 2.85 to 2.96 Å [YSe₆ octahedron, angles 86 to 93°]", "Se1": "6 Y (2 at 2.80 and 4 at 2.85 Å)", "Se2": "5 Y (1 at 2.88, 2 at 2.90 and 2 at 2.92 Å) and 1 Sr at 2.98 Å", "Se3": "4 Y (2 at 2.88, 1 at 2.96 and 1 at 2.99 Å) and 2 Sr at 3.01 Å"}, "shortest_distances_of_other_pairs_Å": {"Y–Y": 3.93}, "lowest_mixture_of_other_formulas": [{"formula": "YSe", "space_group": "Fm-3m", "share_of_atoms": 0.8, "formation_energy_eV_per_atom": -2.041, "structure_is_from": "the Materials Project"}, {"formula": "SrSe", "space_group": "Fm-3m", "share_of_atoms": 0.2, "formation_energy_eV_per_atom": -2.388, "structure_is_from": "the Materials Project"}], "energy_above_that_mixture_meV_per_atom": 18}, "structure": {"cell": {"a": 13.674, "b": 4.112, "c": 10.082, "beta": 119.39}, "sites": [["Sr", "2a", 0, 0, 0], ["Y", "4i", 0.1963, 0, 0.784], ["Y", "4i", 0.4053, 0, 0.5968], ["Se", "2c", 0, 0, 0.5], ["Se", "4i", 0.2005, 0, 0.3096], ["Se", "4i", 0.3898, 0, 0.1013]], "relaxed_in": "r²SCAN+rVV10", "before_relaxation": {"source": "a calculated one from the Alexandria database", "space_group": "C2/m", "cell": {"a": 13.823, "b": 4.129, "c": 10.172, "beta": 119.54}, "sites": [["Sr", "2a", 0, 0, 0], ["Y", "4i", 0.1968, 0, 0.7846], ["Y", "4i", 0.4057, 0, 0.597], ["Se", "2c", 0, 0, 0.5], ["Se", "4i", 0.2008, 0, 0.3104], ["Se", "4i", 0.3897, 0, 0.1016]]}}, "notes_on_the_results": {"notes": ["Through its 6 Se, Sr shares edges with 2 Sr and 10 Y, and corners with 6 Y. Through its 6 Se, Y1 shares edges with 3 Sr and 9 Y, and corners with 2 Sr and 4 Y (Y–Se–Y 175 to 180°). Through its 6 Se, Y2 shares edges with 2 Sr and 10 Y, and corners with 1 Sr and 5 Y (Y–Se–Y 175 to 180°).", "No lower state came from starting with parallel spins."], "on_the_method": {"known_error": "On compounds with a large volume per atom in our tests, it missed measured formation enthalpies by 0.06 eV per atom and volumes by 1.7% on average. Its competing phases and elements may have used any of our builds. Put on one zero, their energies agreed within 0.13 meV per atom in nine of ten, but about one magnetic run in fifty ended in another state."}}, "run_times": {"relaxation_and_ground_state": ["The learned potential PET-MAD, first guess at the structure, which DFT may not use (10 atoms): 14 s on 4 vCPUs (AMD EPYC).", "r²SCAN+rVV10 single point, 2 runs (10 atoms): 16 s (48 k-points, spin-polarised) and 18 s (144 k-points, light settings) on 4 vCPUs.", "r²SCAN+rVV10 single point, 3 runs (10 atoms): from 5 s (144 k-points, spin-polarised, light settings) to 12 s (400 k-points) on 16 vCPUs (AMD EPYC), summing to 22 s.", "r²SCAN+rVV10 relaxation (10 atoms, 144 k-points, 5 steps): 13 s on 16 vCPUs (AMD EPYC).", "r²SCAN+rVV10 single point with band energies (10 atoms, 200 k-points, bands at 239 k-points): 15 s on 16 vCPUs (AMD EPYC).", "Together these used 17 vCPU-minutes."]}}